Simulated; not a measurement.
{"material": "amorphous SiO₂/largely crystalline HfO₂ with an oxide layer of 50% Al and 50% Ti, at 3.6×10¹⁴ cations/cm²", "family": "thinner and thicker dipole layers between amorphous silica and largely crystalline hafnia", "design": {"dopant": "Al", "codopant": "Ti", "share": 50, "cations": 4}, "added_cations_1e14_per_cm2": {"Al": 1.81, "Ti": 1.81}, "method": "Learned potentials made this structure. NEP89 quenched the two films, and PET-MAD relaxed them, and then, with every mass set to 25 u, melted the middle of the stack at 5000 K, held it at 3200 K for 4.5 ps, cooled it to 1400 K in 9 ps and then to 100 K, and relaxed it. r²SCAN at 500 eV (PAW, Γ point, dipole correction) then relaxed it for up to 12 steps, towards 0.12 eV/Å. Atoms tagged 0 stayed where the potentials put them, and those tagged 2 moved as one body. The undoped stacks' and crystalline oxides' values were calculated beforehand in the DFT code, with the same PAW files. A threshold shift is the vacuum step of a blank, which is the same stack with a layer of HfO₂, less this stack's. The blank's layer has as many cations as this one. What HSE06 adds to the blank is taken from a blank with eight. No cell was tested for whether bonds still join the silica to the hafnia.", "check_against_measurements": "At this dose the method failed its check. With La, Al and Y, mean shifts from the blank were 0.165 V off, where predicting no shift gives 0.166, though the three came out in the measured order. From the stack with no layer, which wasn't the check's zero, they were 0.05 V off. The measured values were interpolated or scaled from other doses, and the other elements and quantities are unchecked at this one. Measured with Al alone, in other stacks: +40 mV for each 10¹⁴/cm² (Suarez-Segovia et al., IEEE Electron Device Letters), and +0.12 V for 0.56 nm of its oxide (Zheng et al., IEEE Transactions on Electron Devices, 2022). Measured with Ti alone, in other stacks: about +0.25 V for 1 nm of its oxide (Maeng et al., Applied Physics Letters 96, 082905, 2010).", "limits": "There is no silicon channel, gate metal or fixed charge, and the layer was put at the interface by hand. The potentials have no explicit long-range electrostatics. PET-MAD's energies favour large dipoles more than r²SCAN's do, so it probably exaggerates differences between layers. The slab's free faces can set its gap. The melt's height is fixed by an assumed volume for each oxide, which the added thickness mostly repeats.", "note": "This is one small glass. Its step scatters from glass to glass by 0.6 to 1.2 V, depending on the layer, so only the mean of many is a prediction. A state's shares are as the DFT code divides it among the atoms, and another division would give other shares.", "zero_of_the_shifts": "The blank only adds HfO₂ to HfO₂, which should shift nothing, yet its vacuum step lies 0.21 ± 0.05 V from that of the stack with no layer, for an unknown cause. So the zero of these shifts is unsure by about that much, and those from the blank were mostly more negative than the measured ones.", "threshold_shift_of_all_cells_V": {"mean": 0.027, "standard_error": 0.071, "cells": 127, "mean_from_the_stack_with_no_layer": 0.244}, "r2SCAN": {"vacuum_step_hafnia_less_silica_eV": -1.42, "slab_gap_eV": 3.735, "highest_filled_state_shares": {"O": 0.94, "Si": 0.0, "Hf": 0.04, "Al": 0.01, "Ti": 0.0}, "lowest_empty_state_shares": {"O": 0.2, "Si": 0.02, "Hf": 0.01, "Al": 0.0, "Ti": 0.77}, "threshold_shift_V": 0.171, "largest_force_left_eV_per_angstrom": 0.076, "dopants": {"Al": {"effective_coordination_number": 3.97, "oxygen_bond_angstrom": 1.797, "share_of_its_oxygens_on_Si": 0.12, "share_of_its_oxygens_on_Hf": 0.75}, "Ti": {"effective_coordination_number": 3.32, "oxygen_bond_angstrom": 1.827, "share_of_its_oxygens_on_Si": 0.43, "share_of_its_oxygens_on_Hf": 0.57}}, "Si_O_Si_bridges": 44, "oxygens_on_one_Si": 8, "O_O_bonds": 0}, "structure_from_the_learned_potentials": {"cell_angstrom": [10.5, 10.5, 27.0], "elements": "O O O O O O O O O O Si O O Si O Si O Si Si Si O O Si O Si Si O O O O O O O O O Si Si Si Si O O O O Si Si Si Si O O O O O O Si O Si Si Si O Si Si O O O Si O O O O O O O Hf O O Hf O O O Hf Hf O Hf O Hf Hf Hf Hf O Hf O O Hf O O O Hf Hf Hf O O O O O O O O O O O O Hf Hf O Hf Hf O O O Hf O O Hf O O O O O Hf O O O O O O Hf O O Hf O O O O Hf O O Al O O O Ti Al O O Ti", "tags": "00000010100110011001011100111000000101111111001101010010101110101011111111121122221111221121212211222221111222121122121111112121212212212211222211111111111", "positions_angstrom": [[5.554, 1.892, 5.977], [6.562, 4.452, 5.469], [10.26, 9.547, 7.414], [0.335, 1.472, 8.533], [4.855, 10.169, 7.342], [3.696, 0.195, 5.001], [10.427, 6.249, 12.934], [0.95, 10.071, 5.088], [1.638, 8.9, 12.15], [6.982, 8.707, 7.442], [5.445, 3.518, 6.271], [3.284, 7.144, 13.314], [4.509, 0.685, 11.14], [2.313, 3.588, 5.905], [0.058, 5.784, 7.68], [3.537, 7.322, 9.435], [2.193, 5.004, 12.339], [0.138, 5.9, 6.066], [1.889, 1.726, 8.137], [4.783, 6.501, 13.692], [4.656, 7.613, 8.247], [2.056, 7.143, 8.773], [2.462, 8.59, 13.507], [7.966, 3.684, 9.34], [2.177, 0.62, 5.461], [10.296, 10.442, 8.743], [7.089, 4.099, 11.783], [1.993, 1.045, 11.611], [8.585, 1.958, 11.264], [8.821, 9.131, 5.384], [3.919, 3.954, 5.813], [5.776, 3.847, 7.861], [0.394, 7.495, 5.716], [2.238, 0.575, 7.069], [6.264, 9.827, 5.201], [4.878, 9.599, 10.935], [7.304, 8.705, 5.829], [3.283, 1.679, 10.821], [0.868, 6.056, 9.068], [1.379, 7.934, 14.549], [8.936, 10.434, 9.697], [6.377, 5.692, 9.846], [3.638, 8.652, 10.38], [2.766, 4.725, 10.85], [7.601, 5.665, 5.911], [6.919, 4.729, 8.665], [8.686, 0.357, 11.278], [5.359, 9.016, 12.324], [7.612, 5.646, 7.534], [3.729, 5.943, 10.31], [9.173, 5.46, 5.465], [10.114, 0.022, 12.134], [2.057, 3.175, 7.452], [10.387, 9.056, 5.872], [0.879, 9.843, 9.838], [5.102, 0.3, 5.857], [6.763, 5.662, 11.429], [5.566, 8.991, 8.207], [1.562, 4.724, 9.736], [1.085, 10.204, 11.398], [8.329, 3.471, 10.915], [7.103, 7.134, 5.374], [5.605, 6.24, 12.338], [1.957, 2.213, 5.039], [9.672, 5.966, 11.534], [1.336, 4.87, 5.555], [5.931, 9.503, 9.694], [8.138, 6.515, 11.653], [3.503, 3.275, 11.01], [10.36, 6.632, 10.216], [2.976, 1.523, 9.26], [7.581, 10.297, 12.272], [4.837, 3.386, 15.515], [8.348, 9.889, 17.506], [6.94, 7.524, 16.613], [1.368, 7.275, 20.467], [4.936, 6.665, 18.156], [8.431, 6.965, 18.484], [8.368, 5.909, 21.943], [10.118, 4.61, 21.572], [4.87, 2.026, 20.47], [4.87, 5.906, 21.939], [10.118, 5.975, 17.901], [8.166, 1.841, 18.2], [1.494, 3.128, 16.55], [6.578, 9.442, 13.88], [6.616, 9.858, 21.569], [6.621, 4.613, 21.57], [8.715, 1.641, 14.784], [6.421, 0.48, 17.677], [6.617, 8.386, 20.177], [8.739, 4.666, 17.341], [1.367, 2.024, 20.471], [9.974, 7.475, 16.527], [1.367, 8.715, 21.992], [8.366, 0.657, 21.946], [4.865, 8.297, 16.566], [10.128, 0.56, 17.804], [10.116, 9.86, 21.57], [3.119, 3.135, 20.185], [10.118, 3.136, 20.183], [8.365, 8.715, 21.989], [4.872, 3.466, 21.996], [3.221, 9.919, 13.935], [0.026, 10.085, 15.976], [1.416, 7.114, 18.305], [6.51, 4.424, 16.387], [4.865, 0.656, 21.942], [10.118, 8.386, 20.18], [3.118, 8.387, 20.18], [3.142, 9.484, 16.471], [8.368, 7.274, 20.464], [3.016, 5.734, 17.856], [5.938, 9.941, 15.761], [4.867, 7.274, 20.465], [3.119, 4.61, 21.572], [1.487, 1.847, 18.345], [1.369, 5.905, 21.94], [5.474, 7.709, 14.542], [6.873, 5.891, 17.747], [3.103, 7.032, 16.378], [3.515, 4.042, 16.883], [1.386, 8.441, 16.611], [1.208, 4.63, 17.865], [8.369, 3.467, 21.996], [5.001, 9.574, 18.144], [10.115, 5.857, 19.984], [8.404, 9.119, 14.647], [8.368, 2.023, 20.471], [4.8, 1.642, 18.348], [1.367, 3.464, 21.999], [3.11, 0.608, 19.985], [1.271, 4.644, 15.062], [3.118, 5.859, 19.985], [10.114, 0.608, 19.986], [3.123, 0.438, 17.907], [4.868, 8.714, 21.993], [6.615, 0.608, 19.985], [8.124, 2.89, 16.452], [1.244, 9.822, 18.14], [1.365, 0.655, 21.944], [6.62, 5.858, 19.982], [6.621, 3.137, 20.182], [3.116, 9.861, 21.57], [10.166, 2.328, 16.685], [4.058, 2.257, 14.102], [8.478, 8.512, 16.34], [6.336, 1.966, 16.203], [2.819, 1.576, 16.194], [1.036, 1.269, 14.226], [9.938, 0.432, 14.384], [2.822, 1.058, 14.441], [9.631, 4.353, 11.295], [4.619, 5.12, 14.481], [1.491, 5.87, 13.775]]}, "structure_after_r2SCAN": {"cell_angstrom": [10.5, 10.5, 27.0], "elements": "O O O O O O O O O O Si O O Si O Si O Si Si Si O O Si O Si Si O O O O O O O O O Si Si Si Si O O O O Si Si Si Si O O O O O O Si O Si Si Si O Si Si O O O Si O O O O O O O Hf O O Hf O O O Hf Hf O Hf O Hf Hf Hf Hf O Hf O O Hf O O O Hf Hf Hf O O O O O O O O O O O O Hf Hf O Hf Hf O O O Hf O O Hf O O O O O Hf O O O O O O Hf O O Hf O O O O Hf O O Al O O O Ti Al O O Ti", "tags": "00000010100110011001011100111000000101111111001101010010101110101011111111121122221111221121212211222221111222121122121111112121212212212211222211111111111", "positions_angstrom": [[5.554, 1.892, 5.977], [6.562, 4.452, 5.469], [10.26, 9.547, 7.414], [0.335, 1.472, 8.533], [4.855, 10.169, 7.342], [3.696, 0.195, 5.001], [10.436, 6.322, 12.912], [0.95, 10.071, 5.088], [1.655, 8.924, 12.101], [6.982, 8.707, 7.442], [5.445, 3.518, 6.271], [3.331, 7.198, 13.23], [4.562, 0.736, 11.097], [2.313, 3.588, 5.905], [0.058, 5.784, 7.68], [3.533, 7.362, 9.428], [2.198, 5.037, 12.304], [0.138, 5.9, 6.066], [1.889, 1.726, 8.137], [4.813, 6.548, 13.635], [4.656, 7.613, 8.247], [2.061, 7.179, 8.751], [2.517, 8.642, 13.434], [7.977, 3.697, 9.34], [2.177, 0.62, 5.461], [10.296, 10.442, 8.743], [7.144, 4.144, 11.788], [2.039, 1.063, 11.573], [8.666, 2.01, 11.253], [8.821, 9.131, 5.384], [3.919, 3.954, 5.813], [5.776, 3.847, 7.861], [0.394, 7.495, 5.716], [2.238, 0.575, 7.069], [6.264, 9.827, 5.201], [4.902, 9.643, 10.906], [7.304, 8.705, 5.829], [3.324, 1.717, 10.788], [0.884, 6.086, 9.049], [1.447, 7.986, 14.478], [8.941, 10.454, 9.686], [6.374, 5.696, 9.836], [3.646, 8.708, 10.354], [2.78, 4.76, 10.819], [7.601, 5.665, 5.911], [6.919, 4.729, 8.665], [8.724, 0.411, 11.252], [5.385, 9.068, 12.294], [7.612, 5.646, 7.534], [3.73, 5.994, 10.312], [9.173, 5.46, 5.465], [10.159, 0.07, 12.09], [2.057, 3.175, 7.452], [10.387, 9.056, 5.872], [0.895, 9.846, 9.809], [5.102, 0.3, 5.857], [6.8, 5.696, 11.402], [5.566, 8.991, 8.207], [1.578, 4.753, 9.708], [1.123, 10.234, 11.353], [8.375, 3.515, 10.906], [7.103, 7.134, 5.374], [5.647, 6.298, 12.293], [1.957, 2.213, 5.039], [9.699, 6.022, 11.507], [1.336, 4.87, 5.555], [5.959, 9.513, 9.68], [8.163, 6.567, 11.605], [3.524, 3.315, 10.969], [10.397, 6.687, 10.199], [2.995, 1.533, 9.24], [7.611, 10.363, 12.23], [4.927, 3.414, 15.411], [8.456, 9.936, 17.386], [7.045, 7.57, 16.498], [1.48, 7.312, 20.338], [5.039, 6.708, 18.034], [8.539, 7.008, 18.355], [8.48, 5.946, 21.814], [10.23, 4.647, 21.442], [4.982, 2.062, 20.341], [4.982, 5.943, 21.81], [10.22, 6.015, 17.774], [8.27, 1.891, 18.074], [1.585, 3.174, 16.442], [6.658, 9.468, 13.822], [6.728, 9.895, 21.44], [6.733, 4.65, 21.441], [8.797, 1.701, 14.671], [6.531, 0.526, 17.558], [6.728, 8.423, 20.048], [8.826, 4.723, 17.219], [1.479, 2.061, 20.342], [10.076, 7.532, 16.418], [1.479, 8.752, 21.863], [8.478, 0.694, 21.817], [4.951, 8.331, 16.496], [10.224, 0.621, 17.677], [10.228, 9.897, 21.441], [3.231, 3.172, 20.056], [10.23, 3.173, 20.054], [8.477, 8.752, 21.86], [4.983, 3.503, 21.867], [3.246, 9.988, 13.848], [0.135, 10.158, 15.86], [1.517, 7.154, 18.184], [6.601, 4.479, 16.247], [4.976, 0.693, 21.813], [10.23, 8.422, 20.051], [3.23, 8.424, 20.051], [3.247, 9.524, 16.378], [8.479, 7.311, 20.335], [3.116, 5.765, 17.734], [6.034, 9.996, 15.678], [4.979, 7.311, 20.336], [3.231, 4.647, 21.443], [1.596, 1.898, 18.214], [1.481, 5.942, 21.811], [5.52, 7.744, 14.487], [6.985, 5.937, 17.616], [3.197, 7.065, 16.264], [3.604, 4.076, 16.769], [1.486, 8.493, 16.523], [1.309, 4.674, 17.752], [8.481, 3.504, 21.867], [5.112, 9.624, 18.048], [10.227, 5.894, 19.855], [8.489, 9.156, 14.555], [8.48, 2.06, 20.342], [4.906, 1.701, 18.214], [1.479, 3.5, 21.87], [3.222, 0.645, 19.856], [1.303, 4.726, 15.004], [3.23, 5.896, 19.856], [10.226, 0.644, 19.857], [3.232, 0.496, 17.78], [4.979, 8.751, 21.864], [6.727, 0.645, 19.856], [8.216, 2.956, 16.326], [1.338, 9.878, 18.027], [1.477, 0.692, 21.815], [6.732, 5.895, 19.853], [6.733, 3.174, 20.053], [3.228, 9.898, 21.441], [10.258, 2.388, 16.571], [4.155, 2.316, 13.963], [8.578, 8.549, 16.235], [6.44, 2.017, 16.085], [2.93, 1.629, 16.063], [1.112, 1.399, 14.132], [10.04, 0.518, 14.284], [2.895, 1.149, 14.305], [9.67, 4.411, 11.272], [4.641, 5.164, 14.408], [1.52, 5.942, 13.716]]}, "run_times": ["melt and quench of 2 cells with the learned potential PET-MAD, 64 runs (155 atoms): 1,878 to 4,129 s each on 4 vCPUs (AMD EPYC, Intel Xeon).", "r²SCAN relaxation, 128 runs (155 atoms): 105 to 705 s each on 16 vCPUs (AMD EPYC, Intel Xeon).", "HSE06 single point, 4 runs (155 atoms): 358 to 824 s each on 16 vCPUs (AMD EPYC, Intel Xeon)."]}